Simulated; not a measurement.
{"formula": "Ca4SnTe5", "space_group": "I4/mmm", "property": "effective masses", "method": {"name": "r²SCAN+rVV10 without spin–orbit coupling or phonons, as the bare bands' conductivity masses, averaged over each edge's carriers at 300 K", "program": "The DFT code and BoltzTraP2 26.3.1", "known_error": "In our tests against HSE06 with spin–orbit coupling, r²SCAN's mean masses were 8% off for the electrons of 12 semiconductors and 13% off for the holes of nine, which were mostly too light."}, "notes": ["A carrier's mass is the harmonic mean over directions.", "The distance to the next band is the least at one k-point, among the states within 0.1 eV of the edge.", "Spin–orbit coupling on its heavy atoms can change the masses markedly.", "Values are capped at 50 mₑ. A heavier mass is only rough, and the interpolation's noise can make it far too light.", "Coordinates of k are in the reciprocal axes of the conventional cell.", "The remaining notes are on the crystal's structure and ground state.", "Without spin–orbit coupling, a narrow gap in r²SCAN+rVV10 of a compound of Sb, Te, Hg or Tl can be too wide as well as too narrow.", "With spin–orbit coupling a gap in r²SCAN+rVV10 is usually too narrow, so it needn't be nearer the real one than the gap without."], "values": {"electron_mass_mₑ": 0.19, "electron_masses_by_direction_mₑ": {"in the ab plane": 0.13, "along c": "over 50"}, "electron_density_of_states_mass_mₑ": 0.83, "effective_density_of_conduction_states_at_300_K_per_cm3": 1.9e+19, "conduction_bottom_at": "zone-boundary point k = (0.5, 0, 0.5)", "distance_to_the_next_conduction_band_eV": 0.1, "hole_mass_mₑ": 0.11, "hole_masses_by_direction_mₑ": {"in the ab plane": 0.076, "along c": "over 50"}, "hole_density_of_states_mass_mₑ": 0.56, "effective_density_of_valence_states_at_300_K_per_cm3": 1.1e+19, "valence_top_at": "zone-boundary point k = (0.5, 0, 0.5)", "distance_to_the_next_valence_band_eV": 1.48}, "structure": {"cell": {"a": 4.487, "c": 31.831}, "sites": [["Ca", "4e", 0, 0, 0.2003], ["Ca", "4e", 0, 0, 0.3999], ["Sn", "2a", 0, 0, 0], ["Te", "2b", 0, 0, 0.5], ["Te", "4e", 0, 0, 0.1001], ["Te", "4e", 0, 0, 0.3]], "relaxed_in": "r²SCAN+rVV10", "starting_structure": "a calculated one from the Alexandria database"}, "ground_state": {"method": "r²SCAN+rVV10", "program": "dft", "energy_above_hull_meV_per_atom": 9, "magnetic_order": "none"}, "notes_on_the_results": {"notes": ["Electrons, whose edge lies at the zone-boundary point k = (0.5, 0, 0.5): 0.13 mₑ in the ab plane and 1500 along c, with a harmonic mean of 0.19. Their density-of-states mass, with all bands and valleys, is 0.83 mₑ. At the edge's own wavevector, the next band lies 0.15 eV higher. Among the states within 0.1 eV of the edge, that vertical distance falls to about 0.10 eV.", "Holes, whose edge lies at the zone-boundary point k = (0.5, 0, 0.5): 0.076 mₑ in the ab plane and 29000 along c, with a harmonic mean of 0.11. Their density-of-states mass, with all bands and valleys, is 0.56 mₑ. At the edge's own wavevector, the next band lies 1.56 eV lower. Among the states within 0.1 eV of the edge, that vertical distance falls to about 1.48 eV."]}, "run_times": {"this_property": ["r²SCAN+rVV10 single point with band energies, 2 runs (10 atoms, 81 k-points): 12 s (bands at 2 k-points) and 17 s (bands at 30 k-points) on 4 vCPUs (AMD EPYC).", "r²SCAN+rVV10 single point with band energies, 5 runs (10 atoms, 81 k-points): from 21 s (bands at 126 k-points) to 30 s (bands at 320 k-points) on 16 vCPUs (AMD EPYC), summing to 2.1 min.", "BoltzTraP2, band interpolation and Boltzmann transport (10 atoms, 3 bands, 642 irreducible k-points): 21 s on 4 vCPUs (Intel Xeon).", "Together these used 37 vCPU-minutes."]}}